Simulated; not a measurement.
{"formula": "Sr3MnO5", "space_group": "I4/mcm", "property": "phonon spectrum", "method": {"name": "harmonic phonons by finite displacements in r²SCAN+U", "program": "Our DFT code for the forces and phonopy 4.13 for the interpolation, with our own scripts for the force constants and sums", "known_error": "In our tests of r²SCAN, 11 of 136 crystals with a measured structure had an imaginary mode, and in 7 crystals whose lowest mode was at 20i to 73i cm⁻¹, VASP's lay within 9 cm⁻¹ of it."}, "notes": ["The force constants are from frozen waves at 4 distinct wavevectors, on a superlattice that is at least 13 Å across.", "The LO–TO splitting is from Born charges and ε∞ found by perturbation theory in our DFT code with PBEsol+U, on the crystal as relaxed in PBEsol+U, with a U of 3.9 eV on Mn, so the longitudinal modes and the highest frequency are less sure than the rest.", "The optical frequencies at Γ are without the shift of the longitudinal modes.", "The zone's boundary is listed only where a wave doubles the cell.", "The dispersion's lines are in the reciprocal axes of the conventional cell, and run from Γ up to the wave that doubles the primitive cell. A point with * is interpolated, which is least sure for the lowest branches, and can make a real mode imaginary. At ζ = 0 the longitudinal modes have their shift for that direction.", "A negative frequency is an imaginary one.", "Wavevectors q are in the reciprocal axes of the conventional cell.", "The remaining notes are on the crystal's structure and ground state.", "In our tests on oxides, the gap in r²SCAN with a U missed measured ones by 0.5 eV on average, and was about as often too wide as too narrow.", "r²SCAN+U can choose the wrong magnetic order, or give one to a crystal that really has none."], "caution": "Some of these results are doubtful; see the notes after them.", "values": {"has_imaginary_modes": true, "most_imaginary_frequency_cm-1": -128, "most_imaginary_at": "q = (0, 0, 1)", "highest_frequency_cm-1": 831, "optical_frequencies_at_gamma_cm-1": [-96, -35, 67, 67, 79, 82, 82, 105, 105, 108, 129, 139, 139, 139, 143, 153, 153, 158, 166, 166, 173, 177, 177, 182, 182, 184, 208, 221, 230, 238, 248, 248, 279, 279, 321, 321, 323, 323, 381, 388, 394, 394, 425, 645, 645, 667, 667, 749, 750, 765, 768], "highest_longitudinal_frequency_at_gamma_cm-1": 818, "frequencies_at_zone_boundary_cm-1": {"q = (0, 0, 1)": [-128, 17, 61, 61, 70, 70, 85, 85, 87, 106, 106, 108, 129, 138, 138, 140, 142, 145, 145, 160, 162, 162, 170, 170, 185, 190, 190, 199, 202, 215, 219, 253, 253, 259, 268, 269, 269, 280, 324, 324, 353, 377, 391, 391, 398, 399, 631, 631, 679, 679, 747, 756, 763, 831], "q = (1/2, 1/2, 0)": [-98, -46, 45, 68, 76, 81, 90, 90, 101, 106, 114, 115, 121, 124, 133, 137, 142, 148, 151, 152, 157, 165, 180, 185, 186, 186, 194, 205, 205, 209, 210, 213, 223, 224, 265, 272, 299, 308, 335, 338, 338, 342, 378, 395, 403, 452, 631, 653, 673, 697, 747, 750, 766, 794], "q = (1/2, 0, 1/2)": [-64, -64, 50, 50, 71, 71, 84, 84, 99, 99, 113, 113, 132, 132, 140, 140, 147, 147, 156, 156, 159, 159, 167, 167, 175, 175, 197, 197, 210, 210, 218, 218, 236, 236, 267, 267, 292, 292, 346, 346, 371, 371, 382, 382, 402, 402, 640, 640, 687, 687, 751, 751, 783, 783]}, "dispersion_cm-1": {"(ζ, 0, 0)": {"ζ = 0": [-96, -35, 0, 0, 0, 67, 67, 79, 82, 101, 105, 105, 108, 129, 139, 139, 143, 143, 153, 158, 160, 166, 166, 173, 177, 182, 182, 184, 208, 221, 221, 230, 238, 248, 260, 279, 279, 321, 323, 323, 381, 388, 388, 394, 397, 425, 645, 645, 667, 721, 749, 750, 765, 768], "ζ = 1/2*": [-104, 42, 45, 60, 62, 77, 78, 90, 96, 107, 109, 112, 123, 132, 138, 141, 148, 149, 151, 153, 155, 159, 170, 174, 175, 183, 186, 202, 210, 212, 218, 222, 227, 240, 270, 273, 274, 300, 344, 355, 357, 370, 386, 391, 398, 406, 637, 646, 677, 702, 749, 754, 764, 794], "ζ = 1": [-128, 17, 61, 61, 70, 70, 85, 85, 87, 106, 106, 108, 129, 138, 138, 140, 142, 145, 145, 160, 162, 162, 170, 170, 185, 190, 190, 199, 202, 215, 219, 253, 253, 259, 268, 269, 269, 280, 324, 324, 353, 377, 391, 391, 398, 399, 631, 631, 679, 679, 747, 756, 763, 831]}, "(ζ, ζ, 0)": {"ζ = 0": [-96, -35, 0, 0, 0, 67, 67, 79, 82, 101, 105, 105, 108, 129, 139, 139, 143, 143, 153, 158, 160, 166, 166, 173, 177, 182, 182, 184, 208, 221, 221, 230, 238, 248, 260, 279, 279, 321, 323, 323, 381, 388, 388, 394, 397, 425, 645, 645, 667, 721, 749, 750, 765, 768], "ζ = 1/4*": [-96, 17, 20, 51, 52, 77, 82, 83, 85, 110, 115, 121, 127, 128, 139, 140, 140, 141, 144, 149, 157, 159, 170, 172, 178, 184, 185, 205, 205, 211, 215, 218, 226, 256, 265, 271, 278, 315, 331, 333, 363, 370, 385, 388, 405, 439, 638, 649, 670, 707, 749, 750, 765, 783], "ζ = 1/2": [-98, -46, 45, 68, 76, 81, 90, 90, 101, 106, 114, 115, 121, 124, 133, 137, 142, 148, 151, 152, 157, 165, 180, 185, 186, 186, 194, 205, 205, 209, 210, 213, 223, 224, 265, 272, 299, 308, 335, 338, 338, 342, 378, 395, 403, 452, 631, 653, 673, 697, 747, 750, 766, 794]}, "(0, 0, ζ)": {"ζ = 0": [-35, 0, 0, 0, 67, 67, 70, 79, 82, 82, 105, 105, 108, 129, 139, 139, 139, 143, 153, 153, 158, 166, 166, 173, 177, 177, 182, 182, 184, 208, 230, 238, 248, 248, 279, 279, 307, 321, 321, 323, 323, 382, 388, 394, 394, 425, 645, 645, 667, 667, 749, 750, 768, 818], "ζ = 1/2*": [-85, -16, 40, 40, 69, 69, 72, 83, 83, 95, 108, 115, 115, 125, 125, 134, 142, 153, 153, 159, 161, 161, 171, 177, 177, 185, 189, 189, 196, 205, 230, 236, 246, 246, 276, 276, 292, 308, 323, 323, 336, 380, 393, 393, 393, 414, 636, 636, 674, 674, 748, 753, 765, 825], "ζ = 1": [-128, 17, 61, 61, 70, 70, 85, 85, 87, 106, 106, 108, 129, 138, 138, 140, 142, 145, 145, 160, 162, 162, 170, 170, 185, 190, 190, 199, 202, 215, 219, 253, 253, 259, 268, 269, 269, 280, 324, 324, 353, 377, 391, 391, 398, 399, 631, 631, 679, 679, 747, 756, 763, 831]}}, "density_of_states": {"bin_width_cm-1": 50, "percent_of_modes": [3, 11, 17, 17, 11, 7, 5, 8, 3, 0, 0, 0, 4, 4, 2, 5, 1], "percent_imaginary": 3.0}, "mean_frequency_cm-1": null, "zero_point_energy_meV_per_atom": null, "vibrational_entropy_J_per_K_mol_atoms": null, "isochoric_heat_capacity_J_per_K_mol_atoms": null}, "structure": {"cell": {"a": 6.804, "c": 11.475}, "sites": [["Sr", "4a", 0, 0, 0.25], ["Sr", "8h", 0.1761, 0.6761, 0], ["Mn", "4b", 0, 0.5, 0.25], ["O", "4c", 0, 0, 0], ["O", "16l", 0.1366, 0.6366, 0.3527]], "relaxed_in": "r²SCAN+U (U = 1.7 eV on Mn)", "starting_structure": "a guess, made by putting other elements into a known structure and scaling its cell"}, "ground_state": {"method": "r²SCAN+U", "program": "our DFT code", "energy_above_hull_meV_per_atom": 130, "magnetic_order": "antiferromagnetic"}, "notes_on_the_results": {"notes": ["There are imaginary modes at 4 of the 4 wavevectors that were calculated. The lowest calculated mode is 128i cm⁻¹ at the zone-boundary point q = (0, 0, 1). It has 87% of its kinetic energy on O and 13% on Sr. O moves furthest. So the crystal would distort at 0 K, unless zero-point motion prevents it. Heat can make such a structure stable, which harmonic phonons can't show.", "The sums over the modes don't count as values, since they need every mode to be real. With every imaginary mode, which is 3.0% of all, taken as a real one of the same size, the sums over the zone give a mean frequency of 271 cm⁻¹, a zero-point energy of 50.5 meV per atom, and at 298 K an entropy of 27.6 and a heat capacity of 20.9 J/(K·mol of atoms). The lowest gap in the spectrum runs from 452 to 631 cm⁻¹.", "The forces are those of its calculated antiferromagnetic order at 0 K."]}, "run_times": {"this_property": ["Our DFT code, r²SCAN+U single point (18 atoms, 128 k-points, spin-polarised): 46 s on 4 vCPUs (AMD EPYC).", "Our DFT code, r²SCAN+U single point, 41 runs (spin-polarised): from 27 s (18 atoms, 128 k-points) to 2.3 min (36 atoms, 64 k-points) on 16 vCPUs, summing to 48 min.", "Our DFT code, PBEsol+U single point, 5 runs (18 atoms, spin-polarised): from 6 s (3×3×3 k-mesh, light settings) to 18 s (144 k-points) on 4 vCPUs (AMD EPYC), summing to 48 s.", "Our DFT code, PBEsol+U search for the lowest filling of the orbitals, 2 runs (18 atoms, 16 k-points, spin-polarised, light settings): 5 to 6 s each on 4 vCPUs (AMD EPYC).", "Our DFT code, PBEsol+U relaxation (18 atoms, 32 k-points, spin-polarised, 6 steps): 16 s on 4 vCPUs (AMD EPYC).", "Our DFT code, PBEsol+U single point with band energies, 2 runs (18 atoms, 144 k-points, spin-polarised): 12 s (bands at 32 k-points) and 17 s (bands at 43 k-points) on 16 vCPUs (AMD EPYC).", "Our DFT code, PBEsol+U DFPT permittivity and Born charges with their ground state (18 atoms, 5×5×5 k-mesh, further k-points of its own for the field's response, spin-polarised): 49 s on 16 vCPUs (AMD EPYC).", "phonopy, phonon spectrum and thermal properties from given force constants (18 atoms): 3 s on 4 vCPUs (AMD EPYC).", "phonopy, phonon density of states from given force constants (18 atoms): 3 s on 4 vCPUs (AMD EPYC).", "phonopy, phonon dispersion from given force constants (18 atoms): 2 s on 4 vCPUs (AMD EPYC).", "Together these used 13 vCPU-hours."]}}